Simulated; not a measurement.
{"formula": "CsRuOsO6", "space_group": "Imma", "property": "band gap", "method": {"name": "HSE06, without phonons or spin–orbit coupling", "program": "dft", "known_error": "In our one test on a magnet of a 4d or 5d metal HSE06's gap was about 2 eV wider than the measured one, and in 44 magnetic insulators of 3d metals it missed by 0.7 eV on average."}, "notes": ["Whether the gap is direct is judged in the zone of the magnetic cell, which is twice as large as the crystal's primitive cell and folds its bands.", "HSE06 with spin–orbit coupling isn't set up here for magnets.", "Spin–orbit coupling, which is left out, may change this gap.", "The remaining notes are on the crystal's structure and ground state.", "Without a U, r²SCAN can turn an insulating oxide or halide with moments into a metal.", "The magnetic orders were compared without spin–orbit coupling, which is strong on Ru and Os, and can change which is lowest.", "r²SCAN can give a metal moments that are too large, or that the real one lacks, and can choose the wrong order."], "caution": "Some of these results are doubtful; see the notes after them.", "values": {"band_gap_eV": 0.33, "gap_type": "indirect", "least_direct_gap_eV": 0.47, "band_gap_with_spin_orbit_eV": null}, "structure": {"cell": {"a": 7.132, "b": 7.218, "c": 10.149}, "sites": [["Cs", "4e", 0, 0.25, 0.6246], ["Ru", "4c", 0.25, 0.25, 0.25], ["Os", "4a", 0, 0, 0], ["O", "4e", 0, 0.25, 0.3131], ["O", "4e", 0, 0.25, 0.937], ["O", "16j", 0.1871, 0.0561, 0.123]], "relaxed_in": "r²SCAN", "starting_structure": "a calculated one from the Alexandria database"}, "ground_state": {"method": "r²SCAN", "program": "dft", "energy_above_hull_meV_per_atom": 1, "band_gap_eV": 0.0, "band_gap_with_spin_orbit_eV": 0.0, "magnetic_order": "antiferromagnetic"}, "notes_on_the_results": {"notes": ["HSE06 can hold up moments and open a false gap in a compound of a 4d or 5d metal that is really a metal, as many ruthenates and molybdates are.", "The remaining notes are on the crystal's structure and ground state.", "In its magnetic order, a distortion shifts atoms by up to 0.07 Å, which is averaged out in the structure that is given."]}, "run_times": {"this_property": ["HSE06 single point with band energies, 3 runs (36 atoms, 32 k-points, spin-polarised): from 3.2 min (bands at 5 k-points) to 5.9 min (bands at 4 k-points) on 32 vCPUs (Intel Xeon), summing to 14 min.", "PBEsol+U single point, 8 runs (36 atoms, 4 k-points, spin-polarised): 17 to 36 s each on 4 vCPUs (Intel Xeon), summing to 2.9 min.", "PBEsol+U search for the lowest filling of the orbitals (36 atoms, 4 k-points, spin-polarised, light settings): 5.0 min on 4 vCPUs (Intel Xeon).", "Together these used 8.2 vCPU-hours."]}}